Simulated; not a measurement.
{"formula": "LaCuSnSe3", "space_group": "Cmcm", "property": "effective masses", "method": {"name": "r²SCAN+rVV10 without spin–orbit coupling or phonons, as the bare bands' conductivity masses, averaged over each edge's carriers at 300 K", "program": "The DFT code and BoltzTraP2 26.3.1", "known_error": "In our tests against HSE06 with spin–orbit coupling, r²SCAN's mean masses were 8% off for the electrons of 12 semiconductors and 13% off for the holes of nine, which were mostly too light."}, "notes": ["A carrier's mass is the harmonic mean over directions.", "The distance to the next band is the least at one k-point, among the states within 0.1 eV of the edge.", "Spin–orbit coupling on its heavy atoms can change the masses markedly.", "Coordinates of k are in the reciprocal axes of the conventional cell.", "The remaining notes are on the crystal's structure and ground state.", "r²SCAN+rVV10 puts Cu's and Ag's filled d levels too high, so such a compound's gap is typically 0.6 to 1.1 eV too narrow, and can close."], "caution": "Some of these results are doubtful; see the notes after them.", "values": {"electron_mass_mₑ": 0.88, "electron_masses_by_direction_mₑ": {"along a": 0.42, "along c": 1.9, "along b": 2.0}, "electron_density_of_states_mass_mₑ": 1.7, "effective_density_of_conduction_states_at_300_K_per_cm3": 5.5e+19, "conduction_bottom_at": "near k = (0, 0.67, 0)", "distance_to_the_next_conduction_band_eV": 0.0, "hole_mass_mₑ": 1.2, "hole_masses_by_direction_mₑ": {"along b": 0.87, "along a": 1.0, "along c": 3.9}, "hole_density_of_states_mass_mₑ": 2.1, "effective_density_of_valence_states_at_300_K_per_cm3": 7.6e+19, "valence_top_at": "Γ", "distance_to_the_next_valence_band_eV": 0.0}, "structure": {"cell": {"a": 4.105, "b": 13.29, "c": 11.143}, "sites": [["La", "4a", 0, 0, 0], ["Cu", "4c", 0, 0.4698, 0.25], ["Sn", "4c", 0, 0.7618, 0.25], ["Se", "4c", 0, 0.0801, 0.25], ["Se", "8f", 0, 0.3519, 0.0815]], "relaxed_in": "r²SCAN+rVV10", "starting_structure": "a calculated one from the Open Quantum Materials Database"}, "ground_state": {"method": "r²SCAN+rVV10", "program": "dft", "energy_above_hull_meV_per_atom": 103, "magnetic_order": "none"}, "notes_on_the_results": {"notes": ["HSE06 puts the conduction bottom at zone-boundary point k = (0, 1, 0), so the electrons' masses may differ from these."]}, "run_times": {"this_property": ["r²SCAN+rVV10 single point with band energies, 6 runs (12 atoms, 40 k-points): from 10 s (bands at 42 k-points) to 39 s (bands at 258 k-points) on 16 vCPUs, summing to 2.3 min.", "r²SCAN+rVV10 single point with band energies (12 atoms, 40 k-points, bands at 1 k-point): 15 s on 4 vCPUs (Intel Xeon).", "BoltzTraP2, band interpolation and Boltzmann transport (12 atoms, 6 bands, 740 irreducible k-points): 14 s on 4 vCPUs (AMD EPYC).", "Together these used 39 vCPU-minutes."]}}